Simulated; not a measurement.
{"material": "amorphous Nb₂O₅", "defect": "Ga in place of Nb", "method": "These results are calculated by density functional theory, in the hybrid HSE06 unless a key names another functional. The film is modelled by 6 periodic cells, with no surface, which were chosen from 8 for a low energy and a wide gap. First the learned potential PET-MAD-S 1.6 quenched them from the melt at about 60 K/ps, with springs to keep hot anions from pairing. r²SCAN then aged each by keeping whichever of over 100 local disturbances lowered it, and r²SCAN+rVV10 relaxed it to zero stress. Plain r²SCAN then relaxed its atoms once more. Each site is a random Nb atom of a cell. The film only relaxes about the defect, and isn't melted or annealed with it, so an impurity that was there during growth may be bonded otherwise. Our plane-wave PAW DFT code relaxed each charge at fixed volume and spin, first in r²SCAN (500 eV) from distorted starts and from the neighbouring charges' structures, and then in HSE06 (450 eV) from the best of those, at Γ. Spin–orbit coupling and zero-point motion are left out. Charged cells have Kumagai and Oba's correction, and vertical levels that of Gake et al., both in our own code, with the film's dielectric constants from perturbation theory in r²SCAN, at Γ in one to three of its cells. A carrier that is trapped away from the defect gets a point charge of its own, even in a neutral cell. Where such a neutral has one pair and no spin, the defect's point charge is shifted by the dipole of the ions' moves. With a distant carrier the correction is rough, and can be off by more than the error stated below.", "known_error": "In our tests, mostly on vacancies, H and main-group guests in oxides and nitrides, a site's thermodynamic level in HSE06 moved by 0.05 eV in VASP at the same structures (root mean square), by 0.2 in a cell four times as large, and by 0.2 with 60% more starts, which moved a mean of six sites by 0.1. Most hardly moved, and a few by 1 eV or more. Those starts moved HSE06's vertical levels by 0.4 eV, and formation energies in both HSE06 and r²SCAN by 0.2, apart from two sites in Si₃N₄. Where we compared them, HSE06's gaps of such cells lay from about 1.5 eV under measured ones (SiO₂ and AlN) to about 1 over (Nb₂O₅), so whether a level near an edge is in a real film's gap isn't settled.", "check_against_measurements": "In HSE06, eleven vertical levels in amorphous oxides were 0.9 eV from measured absorption, photoemission and detrapping energies (root mean square), which misses our bar of 0.6, though an absorption also has the attraction that these leave out. The error in a change was 1.2 eV, against 2.1 for predicting none. HSE06's thermodynamic levels in two silicate glasses failed against redox potentials in melts: under 80% of pairs were in order, and changes were worse than predicting none. A melt compensates each charge and these cells don't, and the errors follow the defect's charge, by about 1 eV for each unit.", "warnings": ["Some of these results are doubtful; see the notes after them."], "definitions": "A level is the Fermi level at which two relaxed charges are equal in energy, whatever barrier lies between them. A vertical level keeps the atoms of its first charge, and has no attraction between electron and hole. Each method's edges are its own highest filled and lowest empty levels of the same cell with nothing added. They can be tail states, and they and the film's own traps can lie on the miscoordinated atoms that a fast quench leaves. U is the level at which a charge gains an electron less that at which it loses one. It is given only at sites where every carrier is on or beside the defect, and the spin on the Ga changes in both steps with no bond between anions made or broken, so its mean needn't be the difference of the mean levels. A carrier counts as spread if under about half of it lies in a sphere of 15 atoms' volume. So small a cell can't hold a shallow, hydrogen-like state. A state with no unpaired electron is spin-restricted. Each method has its own state of each charge, which is the lowest that it found before any correction, except that one with a spread carrier has to be 0.7 eV lower to count, and one with a carrier trapped elsewhere 0.5 eV. Charges that weren't tried can be lower, as the film itself can trap further carriers. A bond is any contact within 0.45 Å of the covalent radii's sum that no third atom bridges at over 80°. But two cations, or two anions, that have two N or O neighbours in common count as bonded only if they share a filled orbital near the gap. Formation energies have the Fermi level at the method's own valence edge, and exchange atoms with α-Ga and bcc Nb. They leave out what the glass itself gained, where undoing the defect shows a gain. If the Ga held all the change, its formal valence would be the charge plus 5.", "charges_tried": ["0", "−1", "−2", "−3", "−4"], "sites": 6, "levels": [{"charges": "0/−1", "above_valence_edge_in_hse06_ev": null, "below_conduction_edge_in_hse06_ev": null, "above_valence_edge_by_site_in_hse06_ev": [1.93, null, null, null, 2.99, null], "above_valence_edge_where_all_carriers_are_on_or_beside_the_defect_in_hse06_ev": null, "above_valence_edge_in_r2scan_ev": null, "notes_on_hse06": ["At 4 of the 6 sites there is no value, as at charge 0 two holes may do better in the bond that they make in the cell with nothing added, which the search didn't settle.", "At 1 of the 6 sites a carrier lies mainly on the film's atoms beyond the defect's first neighbours at charge 0 and −1, in a trap that the film has anyway or that the defect made.", "At 1 of the 6 sites the spin changes on the atoms beside the Ga, and hardly on the Ga itself."]}, {"charges": "−1/−2", "above_valence_edge_in_hse06_ev": {"mean": 1.16, "standard_deviation": 0.28, "sites": 6}, "below_conduction_edge_in_hse06_ev": {"mean": 3.15, "standard_deviation": 0.28, "sites": 6}, "above_valence_edge_by_site_in_hse06_ev": [1.33, 1.34, 1.49, 0.73, 1.11, 0.95], "above_valence_edge_where_all_carriers_are_on_or_beside_the_defect_in_hse06_ev": {"mean": 1.12, "standard_deviation": 0.3, "sites": 5}, "above_valence_edge_in_r2scan_ev": {"mean": 0.44, "standard_deviation": 0.19, "sites": 6}, "notes_on_hse06": ["At 5 of the 6 sites the spin changes on the atoms beside the Ga, and hardly on the Ga itself.", "At 1 of the 6 sites a carrier lies mainly on the film's atoms beyond the defect's first neighbours at charge −1, in a trap that the film has anyway or that the defect made."]}, {"charges": "−2/−3", "above_valence_edge_in_hse06_ev": {"mean": 4.01, "standard_deviation": 0.09, "sites": 6}, "below_conduction_edge_in_hse06_ev": {"mean": 0.3, "standard_deviation": 0.07, "sites": 6}, "above_valence_edge_by_site_in_hse06_ev": [4.04, 3.99, 4.17, 3.92, 3.97, 3.98], "above_valence_edge_in_r2scan_ev": {"mean": 3.23, "standard_deviation": 0.1, "sites": 6}, "notes_on_hse06": ["At all 6 sites a carrier lies mainly on the film's atoms beyond the defect's first neighbours at charge −3, in a trap that the film has anyway or that the defect made."]}, {"charges": "−3/−4", "above_valence_edge_in_hse06_ev": {"mean": 4.21, "standard_deviation": 0.1, "sites": 6}, "below_conduction_edge_in_hse06_ev": {"mean": 0.1, "standard_deviation": 0.13, "sites": 6}, "above_valence_edge_by_site_in_hse06_ev": [4.13, 4.4, 4.26, 4.15, 4.18, 4.17], "above_valence_edge_in_r2scan_ev": {"mean": 3.42, "standard_deviation": 0.16, "sites": 5}, "notes_on_hse06": ["At 5 of the 6 sites a carrier lies mainly on the film's atoms beyond the defect's first neighbours at charge −3 and −4, in a trap that the film has anyway or that the defect made.", "At 1 of the 6 sites it lies above the conduction edge, so charge −4 is at best metastable.", "At 1 of the 6 sites a carrier lies mainly on the film's atoms beyond the defect's first neighbours at charge −3, in a trap that the film has anyway or that the defect made."]}, {"charges": "0/−2", "above_valence_edge_in_hse06_ev": null, "below_conduction_edge_in_hse06_ev": null, "above_valence_edge_by_site_in_hse06_ev": [1.63, null, null, null, 2.05, null], "above_valence_edge_where_all_carriers_are_on_or_beside_the_defect_in_hse06_ev": null, "above_valence_edge_in_r2scan_ev": null, "notes_on_hse06": ["At 4 of the 6 sites there is no value, as at charge 0 two holes may do better in the bond that they make in the cell with nothing added, which the search didn't settle.", "At 1 of the 6 sites a carrier lies mainly on the film's atoms beyond the defect's first neighbours at charge 0, in a trap that the film has anyway or that the defect made."]}], "vertical_levels": [{"from_charge": "−1", "to_charge": "−2", "above_valence_edge_in_hse06_ev": {"mean": 3.05, "standard_deviation": 0.28, "sites": 5}, "below_conduction_edge_in_hse06_ev": {"mean": 1.28, "standard_deviation": 0.27, "sites": 5}, "above_valence_edge_by_site_in_hse06_ev": [null, 3.32, 3.27, 2.64, 3.1, 2.92], "notes_on_hse06": ["At 1 of the 6 sites there is no value, as a carrier lay away from the defect, the orbital nearest the gap wasn't the defect's, the changed state wasn't found on it, or a calculation failed. Any mean leaves such sites out."]}, {"from_charge": "−4", "to_charge": "−3", "above_valence_edge_in_hse06_ev": {"mean": 1.54, "sites": 1}, "below_conduction_edge_in_hse06_ev": {"mean": 2.7, "sites": 1}, "above_valence_edge_by_site_in_hse06_ev": [null, 1.54, null, null, null, null], "notes_on_hse06": ["At 5 of the 6 sites there is no value, as a carrier lay away from the defect, the orbital nearest the gap wasn't the defect's, the changed state wasn't found on it, or a calculation failed. Any mean leaves such sites out."]}], "states_in_hse06": [{"charge": "0", "sites_by_where_its_carriers_lie": null, "sites_where_it_is_the_lowest_of_the_charges_tried_somewhere_in_the_gap": 2, "sites_where_the_lowest_charge_is_unknown_as_one_has_no_energy": 4, "sites_by_unpaired_electrons": null, "sites_with_a_new_bond_between_anions": null, "bonds_of_the_added_Ga": null, "formation_energy_in_r2scan_ev": null}, {"charge": "−1", "sites_by_where_its_carriers_lie": {"on or beside the defect": 5, "some trapped elsewhere in the film": 1}, "sites_where_it_is_the_lowest_of_the_charges_tried_somewhere_in_the_gap": 0, "sites_where_the_lowest_charge_is_unknown_as_one_has_no_energy": 4, "sites_by_unpaired_electrons": {"1": 6}, "sites_by_element_with_most_spin": {"O": 6}, "the_guests_spin_and_bonds_are_of": "the 5 of these sites with no carrier elsewhere", "spin_on_the_added_Ga_where_the_state_has_unpaired_electrons": {"mean": -0.01, "standard_deviation": 0.0, "sites": 5}, "bonds_of_the_added_Ga": {"O": {"mean_number": 4.6, "mean_length_angstrom": 1.9}}, "formation_energy_in_r2scan_ev": null}, {"charge": "−2", "sites_where_it_is_the_lowest_of_the_charges_tried_somewhere_in_the_gap": 2, "sites_where_the_lowest_charge_is_unknown_as_one_has_no_energy": 4, "sites_by_unpaired_electrons": {"0": 6}, "bonds_of_the_added_Ga": {"O": {"mean_number": 4.3, "mean_length_angstrom": 1.87}}, "formation_energy_in_r2scan_ev": null}, {"charge": "−3", "sites_by_where_its_carriers_lie": {"some trapped elsewhere in the film": 6}, "sites_where_it_is_the_lowest_of_the_charges_tried_somewhere_in_the_gap": 2, "sites_where_the_lowest_charge_is_unknown_as_one_has_no_energy": 4, "sites_by_unpaired_electrons": {"1": 6}, "sites_by_element_with_most_spin": {"Nb": 6}, "spin_on_the_added_Ga_where_the_state_has_unpaired_electrons": {"mean": 0.0, "standard_deviation": 0.0, "sites": 6}, "bonds_of_the_added_Ga": {"O": {"mean_number": 4.3, "mean_length_angstrom": 1.87}}, "formation_energy_in_r2scan_ev": null}, {"charge": "−4", "sites_by_where_its_carriers_lie": {"some trapped elsewhere in the film": 5, "on or beside the defect": 1}, "sites_where_it_is_the_lowest_of_the_charges_tried_somewhere_in_the_gap": 2, "sites_where_the_lowest_charge_is_unknown_as_one_has_no_energy": 4, "sites_by_unpaired_electrons": {"2": 4, "0": 2}, "sites_by_element_with_most_spin": {"Nb": 4}, "the_guests_spin_and_bonds_are_of": "the 1 of these sites with no carrier elsewhere", "bonds_of_the_added_Ga": {"O": {"mean_number": 2.0, "mean_length_angstrom": 2.11}}, "formation_energy_in_r2scan_ev": null}], "film": {"cells": 6, "atoms_in_a_cell": {"Nb": 30, "O": 75}, "atoms_of_all_its_cells_by_number_of_bonds_in_r2scan": {"Nb": {"4": 2, "5": 55, "6": 112, "7": 11}, "O": {"1": 3, "2": 316, "3": 127, "4": 4}}, "density_in_r2scan_rvv10_g_per_cm3": 4.32, "static_dielectric_constant_in_r2scan": 28.46, "electronic_dielectric_constant_in_r2scan": 4.97, "gap_in_hse06_ev": 4.31, "gap_in_r2scan_ev": 3.21, "cells_found_to_trap_one_hole_stably_with_nothing_added_in_hse06": "6 of 6", "level_of_that_hole_above_valence_edge_in_hse06_ev": {"mean": 1.13, "standard_deviation": 0.15, "sites": 6}, "cells_found_to_trap_one_electron_stably_with_nothing_added_in_hse06": "6 of 6", "level_of_that_electron_above_valence_edge_in_hse06_ev": {"mean": 3.94, "standard_deviation": 0.12, "sites": 6}}, "notes_on_the_results": {"warnings": ["A later check found that this learned potential's quench tends to leave Nb₂O₅ too open. We haven't tested how that affects the defects."]}, "run_times": ["a batch of r²SCAN relaxations in our DFT code, 162 runs (105 atoms): 14 to 879 s each on 16 vCPUs (AMD EPYC, Intel Xeon).", "a batch of HSE06 relaxations in our DFT code, 64 runs (105 atoms): 58 to 1,414 s each on 16 vCPUs (AMD EPYC).", "a batch of HSE06 single points in our DFT code, 5 runs (105 atoms): 38 to 113 s each on 16 vCPUs (AMD EPYC).", "a further r²SCAN relaxation in our DFT code, 2 runs: 50 to 133 s each on 8 vCPUs (Intel Xeon).", "a further HSE06 relaxation in our DFT code, 2 runs: 214 to 222 s each on 8 vCPUs (Intel Xeon).", "a further r²SCAN relaxation in our DFT code, 3 runs (105 atoms): 18 to 49 s each on 16 vCPUs (Intel Xeon).", "a further HSE06 relaxation in our DFT code, 2 runs: 103 to 159 s each on 16 vCPUs (Intel Xeon).", "a further r²SCAN relaxation in our DFT code, 16 runs (105 atoms): 68 to 254 s each on 4 vCPUs (Intel Xeon)."]}